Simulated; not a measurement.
{"formula": "Sr2Co2Si2C", "space_group": "C2/m", "property": "magnetic ground state among collinear orders", "method": {"name": "r²SCAN", "program": "dft", "known_error": "On metals of V to Ni other than oxides and halides in our tests, it told rightly whether a magnet has a net moment or is an antiferromagnet in 82 of 96, made strong magnets' net moments 14% too large on average, and gave moments to 13 of 22 that have no magnetic order. Its competing phases and elements may have used any of our builds. Put on one zero, their energies agreed within 0.13 meV per atom in nine of ten, but about one magnetic run in fifty ended in another state."}, "notes": ["The moments are spins alone, and a site's is that within a sphere whose radius is about 0.4 of its atom's shortest bond.", "r²SCAN puts the magnetic metals Cr, Fe and Co too low in energy beside many of their compounds, so one that has been made can seem unstable, most of all where that element is among its competing phases.", "Plain r²SCAN's moments in the antiferromagnetic metals that we tested were about right where the measured ones are large, but 1 to 2 μB too high where those are about 2 μB or less. Plain r²SCAN also gives moments, small or large, to many metals that have no magnetic order."], "caution": "Some of these results are doubtful; see the notes after them.", "structure": {"cell": {"a": 11.077, "b": 4.019, "c": 7.218, "beta": 126.81}, "sites": [["Sr", "4i", 0.4429, 0, 0.6891], ["Co", "4i", 0.1824, 0, 0.0761], ["Si", "4i", 0.2, 0, 0.7773], ["C", "2a", 0, 0, 0]], "relaxed_in": "r²SCAN", "starting_structure": "a calculated one from the Alexandria database"}, "values": {"magnetic_order": "antiferromagnetic", "kind_of_order_is_decided_in_this_method": false, "net_moment_μB_per_formula_unit": 0.0, "site_moments_μB": {"Co": [0.47, -0.47]}, "list_of_orders": [{"order": "the ground state's order (spins opposed in none of the Co–Co pairs at 3.10 Å, all at 3.49 Å, none at 5.69 Å and all at 5.93 Å)", "energy_meV_per_magnetic_atom": -2.7}, {"order": "parallel spins (0.4 μB on Co)", "energy_meV_per_magnetic_atom": 0}, {"order": "spins opposed in none of the Co–Co pairs at 3.10 Å, all at 3.49 Å, all at 5.69 Å and none at 5.93 Å", "energy_meV_per_magnetic_atom": 0.6}, {"order": "spins opposed in none of the Co–Co pairs at 3.10 Å, none at 3.49 Å, all at 5.69 Å and all at 5.93 Å (0.3 μB on Co)", "energy_meV_per_magnetic_atom": 3.3}]}, "ground_state": {"method": "r²SCAN", "program": "dft", "energy_above_hull_meV_per_atom": 72}, "notes_on_the_results": {"notes": ["By their coarse meshes of k-points, the list's energies can be several meV off.", "The magnetic order is undecided, since the lowest states are too close to rank with confidence. One of them has a net moment of 0.9 μB per formula unit, and the values are for another. Spins are parallel out to 3.08 Å, and opposed in all of the Co–Co pairs at 3.50 Å and in none at 4.02 Å. The spins form alternating (101) layers, 1.9 Å apart. DFT often gives a metal weak moments that the real one lacks, so this one's may not be real.", "This is the lowest state found from 14 collinear starts. The list's distances and energies, per Co, are from rougher runs with fewer k-points, on the structure relaxed from parallel spins. With the two compared states relaxed and with the full k-points, this state lies 3.7 meV per Co below parallel spins. The list leaves out further states, from +8.8 up."]}}